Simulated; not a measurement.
{"formula": "SrMgAu2Ge", "space_group": "Imm2", "property": "Bader charges", "method": {"name": "r²SCAN, with Bader's analysis of the density", "program": "our DFT code", "known_error": "In our tests on over 100 crystals, our DFT code's and VASP's mean charges of an element differed by 0.01 e in the median, and by about 0.3 e at most, in perchlorates, where our DFT code's match a calculation with all the electrons."}, "notes": ["Sites are numbered by element in the order of the structure's list, and are given only where an element's atoms differ by 0.05 e or more.", "A Bader charge is not an oxidation state: in a salt it's usually smaller, and in an alloy it also counts how the atoms share the space.", "Our own script averages the atoms' charges, and gives any maximum of the density on a bond between two like atoms of a non-metal or metalloid to those atoms.", "Electrons between the atoms, as in an electride, count as an atom's unless the density has a maximum there.", "The values leave out spin–orbit coupling."], "values": {"mean_charges_e": {"Sr": 1.43, "Mg": 1.57, "Au": -1.13, "Ge": -0.74}, "charges_of_unlike_sites_e": {"Au1": -1.24, "Au2": -1.01}, "mean_basin_volumes_Å3": {"Sr": 19.0, "Mg": 6.7, "Au": 29.8, "Ge": 25.8}}, "structure": {"cell": {"a": 4.161, "b": 4.473, "c": 11.928}, "sites": [["Sr", "2a", 0, 0, 0], ["Mg", "2b", 0, 0.5, 0.2517], ["Au", "2a", 0, 0, 0.6017], ["Au", "2b", 0, 0.5, 0.7572], ["Ge", "2a", 0, 0, 0.3863]], "relaxed_in": "r²SCAN", "starting_structure": "a calculated one from the Alexandria database"}, "ground_state": {"method": "r²SCAN", "program": "our DFT code", "energy_above_hull_meV_per_atom": 87, "magnetic_order": "none"}, "run_times": {"this_property": ["Our DFT code, r²SCAN single point with Bader charges (5 atoms, 864 k-points): 43 s on 4 vCPUs (Intel Xeon)."]}}